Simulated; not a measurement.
{"formula": "DyTmAg2Se4", "space_group": "Cmm2", "property": "effective masses", "method": {"name": "r²SCAN without spin–orbit coupling or phonons, as the bare bands' conductivity masses, averaged over each edge's carriers at 300 K", "program": "Our DFT code and BoltzTraP2 26.3.1", "known_error": "We have no test with 4f electrons in the core, and in our tests against HSE06 with spin–orbit coupling, r²SCAN's mean masses were 8% off for the electrons of 12 semiconductors and 13% off for the holes of nine, which were mostly too light."}, "notes": ["A carrier's mass is the harmonic mean over directions.", "The distance to the next band is the least at one k-point, among the states within 0.1 eV of the edge.", "Real 4f levels, which are left out, can lie within the gap, and then take the place of a band edge.", "The remaining notes are on the crystal's structure and ground state.", "Dy and Tm are calculated as trivalent, with their 4f electrons held in the core, so those moments and levels are left out. Their PAW files are pslibrary's, regenerated with an added f projector that was set by agreement with VASP.", "Tm's empty 4f level may really lie below the conduction band, and narrow the gap.", "r²SCAN puts Cu's and Ag's filled d levels too high, so such a compound's gap is typically 0.6 to 1.1 eV too narrow, and can close."], "structure": {"cell": {"a": 9.527, "b": 9.526, "c": 4.24}, "sites": [["Ag", "4c", 0.25, 0.25, 0], ["Dy", "2a", 0, 0, 0.2103], ["Tm", "2b", 0, 0.5, 0.7848], ["Se", "4d", 0.2038, 0, 0.718], ["Se", "4e", 0, 0.3006, 0.2766]], "relaxed_in": "r²SCAN", "starting_structure": "a calculated one from the Open Quantum Materials Database"}, "values": {"electron_mass_mₑ": 0.48, "electron_masses_by_direction_mₑ": {"along a": 0.4, "along c": 0.47, "along b": 0.59}, "electron_density_of_states_mass_mₑ": 0.47, "effective_density_of_conduction_states_at_300_K_per_cm3": 8.2e+18, "conduction_bottom_at": "Γ", "distance_to_the_next_conduction_band_eV": 0.21, "hole_mass_mₑ": 0.58, "hole_masses_by_direction_mₑ": {"along c": 0.57, "along a": 0.58, "along b": 0.58}, "hole_density_of_states_mass_mₑ": 0.56, "effective_density_of_valence_states_at_300_K_per_cm3": 1e+19, "valence_top_at": "Γ", "distance_to_the_next_valence_band_eV": 0.4}, "ground_state": {"method": "r²SCAN", "program": "our DFT code", "energy_above_hull_meV_per_atom": 0, "magnetic_order_without_4f_moments": "none"}, "run_times": {"this_property": ["Our DFT code, r²SCAN single point with band energies, 2 runs (8 atoms, 48 k-points): 35 s (bands at 52 k-points) and 35 s (bands at 55 k-points) on 4 vCPUs (Intel Xeon).", "Our DFT code, r²SCAN single point with band energies, 4 runs (8 atoms, 48 k-points): from 13 s (bands at 183 k-points) to 66 s (bands at 320 k-points) on 16 vCPUs (Intel Xeon), summing to 2.2 min.", "BoltzTraP2, band interpolation and Boltzmann transport (8 atoms, 4 bands, 443 irreducible k-points): 12 s on 4 vCPUs (AMD EPYC).", "Together these used 40 vCPU-minutes."]}}